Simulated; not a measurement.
{"formula": "Cu3(AsO4)2", "space_group": "P2_1/c", "property": "magnetic ground state among collinear orders", "method": {"name": "r²SCAN", "program": "dft", "known_error": "On insulators without a U in our tests, it told rightly whether a magnet has a net moment or is an antiferromagnet in 124 of 135, missed measured ordered moments by 0.4 μB on average, and gave an order to 9 of 22 that really have none. Its competing phases and elements may have used any of our builds. Put on one zero, their energies agreed within 0.13 meV per atom in nine of ten, but about one magnetic run in fifty ended in another state."}, "notes": ["The moments are spins alone, and a site's is that within a sphere whose radius is about 0.4 of its atom's shortest bond.", "A label such as Cu1 counts that element's sites, in the structure's order.", "A crystal with this formula and space group has been made, but this one began from another, predicted structure, and needn't have the same arrangement of atoms."], "caution": "Some of these results are doubtful; see the notes after them.", "structure": {"cell": {"a": 6.2, "b": 7.821, "c": 6.438, "beta": 109.94}, "sites": [["Cu", "2a", 0, 0, 0], ["Cu", "4e", 0.2687, 0.2373, 0.3912], ["As", "4e", 0.2573, 0.6153, 0.1459], ["O", "4e", 0.028, 0.7436, 0.5592], ["O", "4e", 0.2296, 0.01, 0.8547], ["O", "4e", 0.2493, 0.5038, 0.9216], ["O", "4e", 0.4983, 0.2287, 0.2518]], "relaxed_in": "r²SCAN", "starting_structure": "a calculated one from the Alexandria database"}, "values": {"magnetic_order": "antiferromagnetic", "kind_of_order_is_decided_in_this_method": true, "net_moment_μB_per_formula_unit": 0.0, "site_moments_μB": {"Cu1": [0.68, -0.68], "Cu2": [0.68, -0.68], "O3": [0.07, -0.07], "O4": [0.06, -0.06]}, "list_of_orders": [{"order": "the ground state's order (spins opposed in all of the Cu1–Cu2 pairs at 2.86 Å, half at 3.12 Å, half of the Cu1–Cu1 pairs at 5.06 Å and all of the Cu1–Cu2 pairs at 5.78 Å)", "energy_meV_per_magnetic_atom": -16.2}, {"order": "spins opposed in all of the Cu1–Cu2 pairs at 2.86 Å, half at 3.12 Å, half of the Cu1–Cu1 pairs at 5.06 Å and none of the Cu1–Cu2 pairs at 5.78 Å", "energy_meV_per_magnetic_atom": -15.8}, {"order": "spins opposed in half of the Cu1–Cu2 pairs at 2.86 Å, half at 3.12 Å, none of the Cu1–Cu1 pairs at 5.06 Å and half of the Cu1–Cu2 pairs at 5.78 Å", "energy_meV_per_magnetic_atom": -15.4}, {"order": "parallel spins", "energy_meV_per_magnetic_atom": 0}]}, "ground_state": {"method": "r²SCAN", "program": "dft", "energy_above_hull_meV_per_atom": 16}, "notes_on_the_results": {"notes": ["By their coarse meshes of k-points, the list's energies can be several meV off.", "The crystal lies 16 meV per atom above another structure of this formula, one from the Materials Project in space group P-1.", "Spins are opposed in all of the Cu1–Cu2 pairs at 2.88 Å and in half at 3.11 Å.", "This is the lowest state found from 22 collinear starts. The list's distances and energies, per Cu, are from rougher runs with fewer k-points, on the structure relaxed from parallel spins. With the two compared states relaxed and with the full k-points, this state lies 17.4 meV per Cu below parallel spins. The list leaves out further states, from −15.0 up.", "Without a U, the gap in r²SCAN of a compound with moments on an open d shell can be several times too narrow."]}}